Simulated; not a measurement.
{"formula": "LaAgP4O12", "space_group": "P2_1/c", "property": "orbital make-up of the electronic states", "method": {"name": "r²SCAN, with Löwdin's projections of the states", "program": "our DFT code", "known_error": "In our tests on 61 crystals, our DFT code and VASP agreed within 0.05 eV on a centre and 1 point on a share nine times in ten, but another choice of orbitals often changes a share by 10 to 60% of itself, and typically moves a centre by 0.1 eV, or by 0.3 for an early metal's d and 0.7 for a metal's p."}, "notes": ["Our DFT code projects the states on free atoms' orbitals, made orthogonal by Löwdin's method, and our own script averages over energy, so counts and shares are approximate.", "A shell's centre is the mean energy of the middle 80% of its filled states, over all its element's atoms, and its marks are the means around their 10% and 90% points. Its count includes its share of the bonds, so a formally empty shell has one too.", "Energies are from the valence-band top, and states are counted down to −12 eV. A shell may have gaps between its marks, so its centre is a mean and needn't be a level. Weight in a distant band can pull a mark far out, and the centre too.", "The shares of the highest filled and the lowest empty state are means over any states that are degenerate with them. Those within 0.3 eV can differ, since a flatter band nearby can outweigh that state.", "The d shell of La is wide enough to take in part of the neighbours' states, so its weight in the filled states can be too high.", "The f shell of La is empty in the free atom, so its count is mixed in from other states, and its weight in the filled states depends much on the projection.", "The remaining notes are on the crystal's structure and ground state.", "r²SCAN puts Cu's and Ag's filled d levels too high, so such a compound's gap is typically 0.8 to 1.5 eV too narrow, and can close."], "caution": "Some of these results are doubtful; see the notes after them.", "values": {"filled_shells": {"Ag 4d": {"electrons_per_atom": 10.0, "centre_eV": -0.69, "lower_mark_eV": -2.4, "upper_mark_eV": -0.1}, "La 5d": {"electrons_per_atom": 1.0, "centre_eV": -4.52, "lower_mark_eV": -6.7, "upper_mark_eV": -2.0}, "La 4f": {"electrons_per_atom": 0.2, "centre_eV": -3.2, "lower_mark_eV": -6.2, "upper_mark_eV": -1.6}, "P 3p": {"electrons_per_atom": 1.1, "centre_eV": -6.44, "lower_mark_eV": -10.5, "upper_mark_eV": -2.9}, "O 2p": {"electrons_per_atom": 4.9, "centre_eV": -3.74, "lower_mark_eV": -7.5, "upper_mark_eV": -1.6}}, "shares_within_0.3_eV_of_the_valence_band_top_percent": {"Ag 4d": 73, "O 2p": 24, "P 3p": 1, "the rest": 2}, "shares_within_0.3_eV_of_the_conduction_band_bottom_percent": {"O 2p": 5, "La 4f": 2, "P 3p": 1, "the rest": 92}, "shares_of_the_highest_filled_state_percent": {"Ag 4d": 68, "O 2p": 29, "P 3p": 1, "the rest": 2}, "shares_of_the_lowest_empty_state_percent": {"O 2p": 4, "the rest": 95}}, "structure": {"cell": {"a": 7.307, "b": 13.232, "c": 12.416, "beta": 125.55}, "sites": [["Ag", "4e", 0.0675, 0.2241, 0.068], ["La", "4e", 0.4619, 0.2155, 0.9758], ["P", "4e", 0.0074, 0.5977, 0.2554], ["P", "4e", 0.119, 0.6139, 0.7367], ["P", "4e", 0.338, 0.6273, 0.1937], ["P", "4e", 0.4278, 0.0875, 0.696], ["O", "4e", 0.0808, 0.5146, 0.7931], ["O", "4e", 0.0869, 0.1411, 0.8962], ["O", "4e", 0.0964, 0.6202, 0.1671], ["O", "4e", 0.1919, 0.6017, 0.4], ["O", "4e", 0.1934, 0.1639, 0.2937], ["O", "4e", 0.2133, 0.6906, 0.8438], ["O", "4e", 0.3037, 0.579, 0.714], ["O", "4e", 0.3183, 0.7102, 0.1058], ["O", "4e", 0.3454, 0.1582, 0.5828], ["O", "4e", 0.3521, 0.5235, 0.1329], ["O", "4e", 0.3592, 0.1063, 0.7861], ["O", "4e", 0.4811, 0.1324, 0.1618]], "relaxed_in": "r²SCAN", "starting_structure": "a measured one from the Crystallography Open Database"}, "ground_state": {"method": "r²SCAN", "program": "our DFT code", "energy_above_hull_meV_per_atom": 0, "magnetic_order": "none"}, "notes_on_the_results": {"notes": ["What a shell has below the lowest energy that is counted, as in the 2s bands of N, O and F, is left out, so its count can be short. That limit may run through a band here, so the marks and centres of P 3p may depend on it.", "The rest of the states lies in shells that aren't named, such as most elements' outer s, or in no orbital, as between the atoms. At the conduction-band bottom it is so large that the named shells are a poor description. Most metals' empty p shells aren't projected on, so their neighbours' counts and shares take in part of that weight."]}, "run_times": {"this_property": ["Our DFT code, r²SCAN single point with density of states (72 atoms, 36 k-points, 240-point k-mesh for the density of states): 7.7 min on 16 vCPUs (AMD EPYC)."]}}